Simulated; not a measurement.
{"material": "amorphous SiO₂/largely crystalline HfO₂ with an oxide layer of 75% Ho and 25% Ba", "family": "dipole layers between amorphous silica and largely crystalline hafnia", "design": {"dopant": "Ba", "codopant": "Ho", "share": 75}, "added_cations_1e14_per_cm2": {"Ba": 1.81, "Ho": 5.44}, "method": "Learned potentials made this structure. NEP89 quenched the two films, and PET-MAD relaxed them, and then, with every mass set to 25 u, melted the middle of the stack at 5000 K, held it at 3200 K for 4.5 ps, cooled it to 1400 K in 9 ps and then to 100 K, and relaxed it. r²SCAN in our DFT code at 500 eV (PAW, Γ point, dipole correction) then relaxed it for up to 12 steps, towards 0.12 eV/Å. Atoms tagged 0 stayed where the potentials put them, and those tagged 2 moved as one body. The undoped stacks' and crystalline oxides' values were calculated beforehand in our DFT code, with the same PAW files. A threshold shift is the vacuum step of a blank, which is the same stack with a layer of HfO₂, less this stack's. The learned potential is poor for open 4f shells, so it melted Y in place of Ho, and only the DFT relaxation tells the two apart. There Ho is trivalent, with its 4f electrons held in the core, so their levels are left out of the gap.", "check_against_measurements": "This method missed its check: for six elements, differences between mean shifts were 0.32 V off, where 0.25 was allowed and predicting no change gives 0.44. That supports a large change's direction, and not its size. The other quantities are unchecked. No measured shift was compared for Ba. No measured shift was compared for Ho.", "limits": "There is no silicon channel, gate metal or fixed charge, and the layer was put at the interface by hand. The potentials have no explicit long-range electrostatics. PET-MAD's energies favour large dipoles more than r²SCAN's do, so it probably exaggerates differences between layers. The slab's free faces can set its gap. The melt's height is fixed by an assumed volume for each oxide, which the added thickness mostly repeats.", "note": "This is one small glass. Its step scatters from glass to glass by 0.6 to 1.2 V, depending on the layer, so only the mean of many is a prediction. A state's shares are as our DFT code divides it among the atoms, and another division would give other shares.", "caution": "Some of these results are doubtful; see the notes after them.", "zero_of_the_shifts": "The blank only adds HfO₂ to HfO₂, which should shift nothing, yet its vacuum step lies 0.26 ± 0.05 V from that of the stack with no layer, for an unknown cause. So the zero of these shifts is unsure by about that much, and those from the blank were mostly more negative than the measured ones.", "threshold_shift_of_all_cells_V": {"mean": -0.553, "standard_error": 0.078, "cells": 128, "mean_from_the_stack_with_no_layer": -0.289}, "r2SCAN": {"vacuum_step_hafnia_less_silica_eV": -2.303, "slab_gap_eV": 2.74, "highest_filled_state_shares": {"O": 0.94, "Si": 0.05, "Hf": 0.0, "Ho": 0.0, "Ba": 0.0}, "lowest_empty_state_shares": {"O": 0.49, "Si": 0.0, "Hf": 0.51, "Ho": 0.0, "Ba": 0.0}, "threshold_shift_V": 0.886, "largest_force_left_eV_per_angstrom": 0.075, "dopants": {"Ba": {"effective_coordination_number": 8.16, "oxygen_bond_angstrom": 2.867, "share_of_its_oxygens_on_Si": 0.47, "share_of_its_oxygens_on_Hf": 0.6}, "Ho": {"effective_coordination_number": 5.07, "oxygen_bond_angstrom": 2.231, "share_of_its_oxygens_on_Si": 0.35, "share_of_its_oxygens_on_Hf": 0.65}}, "Si_O_Si_bridges": 43, "oxygens_on_one_Si": 11, "O_O_bonds": 0}, "structure_from_the_learned_potentials": {"cell_angstrom": [10.5, 10.5, 29.0], "elements": "O O O O O O Si O O O O O Si Si O O Si O O Si O O Si Si O O O Si O Si Si O O O O O Si O O O Si O O Si Si Si O Si Si Si Si Si O O Si Si O O O O O Si O O Si O O O O O O O Hf O Hf Hf O Hf Hf Hf O Hf O O O O O O O Hf Hf O Hf Hf O O O O Hf O O O Hf O O O O Hf O O O O O Hf O O O Hf Hf Hf O Hf O O O Hf Hf O O O O O O O O O O Hf Hf O O O Hf O O O O Ho Ho O O Ho O Ba Ho O Ho Ba Ho O O O O", "tags": "1101110100001111010000111111010101100110101000101111100111111001100000012111212122221221212121112122112121121112211121111222212211221222212111221111111111111111111", "positions_angstrom": [[9.107, 3.211, 11.338], [5.962, 7.952, 13.466], [5.738, 10.232, 6.129], [8.564, 8.29, 12.736], [7.588, 5.997, 13.809], [3.46, 1.113, 11.199], [6.43, 6.566, 7.357], [1.111, 2.272, 11.803], [1.25, 0.537, 7.242], [0.655, 1.933, 5.121], [3.642, 8.702, 6.567], [6.142, 5.999, 8.879], [0.073, 6.68, 16.91], [6.169, 5.759, 10.451], [10.045, 1.322, 8.934], [7.785, 9.948, 10.795], [0.728, 7.141, 7.758], [2.303, 1.766, 9.201], [9.621, 7.134, 5.211], [8.644, 1.46, 8.096], [10.139, 5.967, 7.515], [3.02, 0.403, 5.449], [7.323, 7.239, 12.846], [2.741, 2.269, 12.046], [0.013, 9.174, 11.159], [10.396, 7.901, 15.828], [2.44, 9.67, 9.83], [10.401, 3.213, 12.344], [0.461, 9.756, 5.016], [9.023, 9.551, 11.805], [0.999, 1.764, 8.278], [4.607, 6.038, 10.973], [2.16, 6.698, 7.106], [0.809, 7.519, 9.307], [6.71, 4.277, 10.786], [4.944, 6.432, 6.642], [1.363, 0.512, 5.625], [7.804, 2.528, 9.037], [2.347, 7.473, 11.161], [7.773, 0.113, 7.87], [3.509, 0.557, 9.6], [8.379, 9.39, 5.699], [6.844, 1.875, 11.409], [7.14, 9.61, 6.756], [4.124, 10.233, 6.506], [3.674, 7.267, 7.278], [5.878, 10.434, 12.603], [10.28, 2.947, 6.106], [3.879, 7.453, 10.494], [1.334, 8.624, 10.363], [4.976, 9.116, 12.874], [7.697, 2.97, 10.588], [4.596, 8.58, 11.377], [0.056, 8.493, 7.162], [9.87, 8.713, 5.71], [6.39, 0.332, 11.088], [3.148, 1.902, 13.624], [3.312, 3.761, 11.828], [9.762, 7.274, 18.253], [0.381, 4.703, 12.64], [0.7, 10.482, 14.227], [9.252, 5.818, 6.159], [8.962, 2.128, 6.644], [7.066, 6.793, 11.291], [9.9, 0.883, 14.073], [9.746, 4.379, 5.515], [3.961, 7.389, 8.873], [6.796, 8.162, 7.42], [7.65, 5.815, 6.564], [4.055, 0.388, 8.0], [0.745, 3.134, 7.422], [5.267, 0.217, 9.964], [5.183, 6.612, 22.454], [8.895, 1.584, 20.378], [7.365, 4.464, 19.782], [3.48, 6.154, 15.743], [5.182, 2.728, 23.927], [0.29, 8.424, 19.731], [3.433, 4.024, 23.557], [4.074, 0.837, 15.076], [1.683, 2.729, 23.929], [6.934, 9.275, 23.555], [10.433, 0.245, 22.169], [6.933, 2.774, 21.973], [7.318, 8.073, 17.075], [5.185, 7.98, 23.925], [5.183, 10.421, 23.979], [7.786, 0.479, 17.74], [3.431, 2.774, 21.972], [5.359, 3.894, 17.188], [3.433, 9.275, 23.555], [5.421, 5.57, 15.892], [6.931, 4.024, 23.557], [0.083, 2.783, 19.811], [8.39, 6.279, 20.402], [1.754, 1.52, 20.276], [3.433, 0.246, 22.165], [5.653, 10.391, 15.85], [8.681, 6.611, 22.455], [10.436, 8.025, 21.968], [4.114, 7.198, 19.52], [8.843, 9.122, 19.75], [10.433, 9.272, 23.556], [2.03, 9.486, 19.959], [3.434, 5.497, 22.168], [3.245, 2.113, 18.089], [2.538, 0.382, 16.217], [1.682, 6.61, 22.453], [3.208, 4.692, 14.418], [4.745, 2.6, 15.818], [6.071, 9.004, 19.324], [8.683, 7.98, 23.926], [8.682, 10.421, 23.984], [3.99, 9.042, 20.093], [9.101, 3.936, 19.062], [3.966, 8.05, 16.316], [10.434, 2.772, 21.975], [7.669, 7.644, 19.128], [2.019, 0.463, 18.316], [5.396, 9.047, 17.164], [1.464, 6.799, 20.244], [5.184, 1.361, 22.454], [3.434, 8.024, 21.97], [1.683, 5.17, 23.98], [5.182, 5.17, 23.982], [3.574, 2.756, 19.874], [1.683, 1.361, 22.456], [8.684, 2.73, 23.93], [1.669, 6.518, 17.308], [3.901, 9.944, 18.315], [8.679, 5.17, 23.983], [6.932, 5.497, 22.167], [6.655, 2.901, 18.631], [6.936, 8.025, 21.969], [1.682, 7.979, 23.924], [6.935, 0.249, 22.167], [1.684, 10.42, 23.982], [2.786, 5.725, 19.036], [10.432, 4.024, 23.559], [7.211, 3.778, 16.161], [4.982, 1.244, 20.382], [4.59, 4.43, 19.501], [8.685, 1.362, 22.458], [10.431, 5.497, 22.169], [0.509, 9.623, 17.974], [3.411, 4.79, 17.273], [9.102, 0.344, 12.769], [8.516, 2.415, 17.17], [7.667, 5.89, 15.967], [9.84, 5.339, 16.414], [2.357, 7.062, 14.267], [9.134, 9.565, 16.813], [10.071, 2.509, 13.817], [1.64, 3.144, 15.806], [2.289, 5.549, 12.628], [0.318, 1.937, 18.0], [7.062, 0.632, 19.683], [5.483, 3.804, 13.492], [1.848, 8.939, 15.099], [3.786, 9.579, 13.862], [1.821, 4.069, 19.728], [9.124, 0.867, 15.507], [6.874, 5.705, 18.367]]}, "structure_after_r2SCAN": {"cell_angstrom": [10.5, 10.5, 29.0], "elements": "O O O O O O Si O O O O O Si Si O O Si O O Si O O Si Si O O O Si O Si Si O O O O O Si O O O Si O O Si Si Si O Si Si Si Si Si O O Si Si O O O O O Si O O Si O O O O O O O Hf O Hf Hf O Hf Hf Hf O Hf O O O O O O O Hf Hf O Hf Hf O O O O Hf O O O Hf O O O O Hf O O O O O Hf O O O Hf Hf Hf O Hf O O O Hf Hf O O O O O O O O O O Hf Hf O O O Hf O O O O Ho Ho O O Ho O Ba Ho O Ho Ba Ho O O O O", "tags": "1101110100001111010000111111010101100110101000101111100111111001100000012111212122221221212121112122112121121112211121111222212211221222212111221111111111111111111", "positions_angstrom": [[9.12, 3.191, 11.374], [6.024, 7.862, 13.429], [5.738, 10.232, 6.129], [8.606, 8.199, 12.681], [7.667, 5.881, 13.735], [3.404, 0.921, 11.208], [6.43, 6.566, 7.357], [1.097, 2.133, 11.77], [1.25, 0.537, 7.242], [0.655, 1.933, 5.121], [3.642, 8.702, 6.567], [6.142, 5.999, 8.879], [0.22, 6.396, 16.736], [6.159, 5.696, 10.433], [10.047, 1.318, 8.929], [7.775, 9.847, 10.736], [0.728, 7.141, 7.758], [2.305, 1.744, 9.206], [9.621, 7.134, 5.211], [8.644, 1.46, 8.096], [10.139, 5.967, 7.515], [3.02, 0.403, 5.449], [7.376, 7.141, 12.803], [2.727, 2.11, 12.024], [0.022, 9.127, 11.104], [10.526, 7.626, 15.676], [2.436, 9.604, 9.751], [10.432, 3.096, 12.359], [0.461, 9.756, 5.016], [9.025, 9.462, 11.731], [0.999, 1.764, 8.278], [4.586, 5.958, 10.954], [2.16, 6.698, 7.106], [0.814, 7.452, 9.314], [6.7, 4.212, 10.772], [4.944, 6.432, 6.642], [1.363, 0.512, 5.625], [7.824, 2.535, 9.033], [2.373, 7.438, 11.158], [7.773, 0.113, 7.87], [3.495, 0.497, 9.581], [8.379, 9.39, 5.699], [6.901, 1.799, 11.391], [7.14, 9.61, 6.756], [4.124, 10.233, 6.506], [3.674, 7.267, 7.278], [5.909, 10.366, 12.576], [10.28, 2.947, 6.106], [3.891, 7.401, 10.478], [1.356, 8.571, 10.341], [5.04, 9.016, 12.815], [7.725, 2.932, 10.589], [4.675, 8.506, 11.316], [0.056, 8.493, 7.162], [9.87, 8.713, 5.71], [6.412, 0.266, 11.049], [3.109, 1.745, 13.607], [3.349, 3.568, 11.752], [9.882, 6.925, 18.086], [0.508, 4.538, 12.716], [0.676, 10.215, 14.113], [9.252, 5.818, 6.159], [8.962, 2.128, 6.644], [7.074, 6.716, 11.261], [9.929, 0.693, 13.988], [9.746, 4.379, 5.515], [3.961, 7.389, 8.873], [6.796, 8.162, 7.42], [7.65, 5.815, 6.564], [4.055, 0.388, 8.0], [0.745, 3.134, 7.422], [5.272, 0.207, 9.95], [5.32, 6.255, 22.271], [9.018, 1.245, 20.193], [7.534, 4.122, 19.635], [3.654, 5.944, 15.605], [5.32, 2.371, 23.744], [0.4, 8.068, 19.556], [3.57, 3.667, 23.374], [4.11, 0.65, 14.99], [1.82, 2.372, 23.747], [7.072, 8.918, 23.372], [10.57, -0.112, 21.986], [7.07, 2.417, 21.79], [7.466, 7.77, 16.902], [5.323, 7.623, 23.742], [5.32, 10.064, 23.796], [7.832, 0.101, 17.584], [3.568, 2.416, 21.79], [5.511, 3.665, 17.065], [3.57, 8.918, 23.372], [5.591, 5.321, 15.773], [7.068, 3.667, 23.374], [0.22, 2.444, 19.629], [8.527, 5.943, 20.229], [1.88, 1.164, 20.106], [3.57, -0.111, 21.983], [5.723, 10.186, 15.671], [8.818, 6.254, 22.272], [10.574, 7.668, 21.786], [4.252, 6.835, 19.353], [8.955, 8.771, 19.617], [10.571, 8.915, 23.373], [2.147, 9.122, 19.77], [3.572, 5.14, 21.985], [3.327, 1.782, 17.916], [2.577, 0.079, 16.082], [1.82, 6.253, 22.27], [3.357, 4.511, 14.27], [4.869, 2.384, 15.704], [6.195, 8.679, 19.171], [8.821, 7.622, 23.743], [8.82, 10.064, 23.801], [4.107, 8.684, 19.894], [9.253, 3.604, 18.881], [4.14, 7.832, 16.16], [10.571, 2.415, 21.792], [7.782, 7.318, 18.954], [2.107, 0.122, 18.134], [5.571, 8.833, 16.977], [1.592, 6.449, 20.078], [5.322, 1.004, 22.272], [3.572, 7.667, 21.788], [1.82, 4.813, 23.798], [5.32, 4.813, 23.799], [3.697, 2.391, 19.689], [1.82, 1.004, 22.274], [8.822, 2.373, 23.747], [1.809, 6.259, 17.162], [4.027, 9.636, 18.151], [8.817, 4.813, 23.8], [7.069, 5.14, 21.985], [6.805, 2.57, 18.501], [7.074, 7.668, 21.787], [1.82, 7.622, 23.741], [7.073, -0.108, 21.984], [1.821, 10.063, 23.8], [2.909, 5.38, 18.87], [10.569, 3.667, 23.376], [7.375, 3.502, 16.05], [5.124, 0.911, 20.208], [4.688, 4.075, 19.291], [8.822, 1.005, 22.275], [10.568, 5.14, 21.986], [0.574, 9.301, 17.82], [3.543, 4.531, 17.091], [9.09, 0.267, 12.678], [8.592, 2.066, 17.065], [7.838, 5.593, 15.84], [10.029, 5.042, 16.219], [2.522, 6.864, 14.14], [9.246, 9.269, 16.615], [10.108, 2.333, 13.81], [1.677, 3.025, 15.67], [2.407, 5.388, 12.515], [0.411, 1.6, 17.831], [7.183, 0.29, 19.532], [5.597, 3.561, 13.396], [1.926, 8.717, 14.934], [3.806, 9.43, 13.763], [1.943, 3.72, 19.55], [9.146, 0.615, 15.412], [7.003, 5.362, 18.223]]}, "notes_on_the_results": {"known_limit": "Where our DFT code holds a lanthanide's 4f shell in the core, it uses pslibrary's PAW files with an added f projector. That projector was set by agreement with VASP, so a repeat in VASP isn't wholly independent. "}, "run_times": ["melt and quench of 2 cells with the learned potential PET-MAD, 64 runs (163 atoms): 2,783 to 5,676 s each on 4 vCPUs (AMD EPYC, Intel Xeon).", "r²SCAN relaxation in our DFT code, 128 runs (163 atoms): 131 to 1,271 s each on 16 vCPUs (AMD EPYC, Intel Xeon).", "HSE06 single point in our DFT code, 4 runs (163 atoms): 660 to 1,453 s each on 16 vCPUs (Intel Xeon)."]}